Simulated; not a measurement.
{"formula": "U4P3Se", "space_group": "Pmmm", "property": "magnetic ground state among collinear orders", "method": {"name": "r²SCAN", "program": "dft", "known_error": "On compounds of Ce, Yb and the actinides in our tests, it told rightly whether a magnet has a net moment or is an antiferromagnet in 29 of 41, and gave moments to 30 of 43 that have no magnetic order. Its competing phases and elements may have used any of our builds. Put on one zero, their energies agreed within 0.13 meV per atom in nine of ten, but about one magnetic run in fifty ended in another state."}, "notes": ["The moments are spins alone, and a site's is that within a sphere whose radius is about 0.4 of its atom's shortest bond.", "A label such as U1 counts that element's sites, in the structure's order.", "The values with spin–orbit coupling rest on a further run, with no atom moved and the spins started along c. All the others leave it out. A small change in an actinide's spin doesn't show that the coupling matters little.", "A partly filled 5f shell has several states in r²SCAN, and a calculation can end in one that is up to 0.1 eV per atom above the lowest, with another gap and another ranking of the magnetic orders. In our tests, r²SCAN's volumes for metals with moments on uranium ran from 4% too small to 7% too large.", "The moments on uranium are the spins alone, without the orbital moment, which opposes the spin and is usually as large or larger. The real moments on uranium, and their order, may be quite different, and in many such metals they vanish.", "DFT can miss strong correlation in the 5f bands of uranium, so the real states at the Fermi level may be quite different.", "r²SCAN can give a metal moments that are too large, or that the real one lacks, and can choose the wrong order."], "caution": "Some of these results are doubtful; see the notes after them.", "values": {"magnetic_order": "antiferromagnetic", "kind_of_order_is_decided_in_this_method": false, "net_moment_μB_per_formula_unit": 0.0, "site_moments_μB": {"U1": [2.24, -2.24], "U2": [2.33, -2.33], "U3": [2.26, -2.26]}, "with_spin_orbit": {"sizes_of_spin_moments_μB": {"U": 2.07}}, "without_it_on_the_same_k_points": {"sizes_of_spin_moments_μB": {"U": 2.27}}, "list_of_orders_from_another_structure_or_filling": [{"order": "spins opposed in none of the U3–U3 pairs at 3.87 Å, half of the U1–U3 pairs at 4.03 Å, all of the U1–U1 pairs at 4.08 Å, half of the U1–U2 pairs at 4.09 Å, none of the U2–U2 pairs at 5.77 Å and none of the U3–U3 pairs at 5.93 Å", "energy_meV_per_magnetic_atom": -47}, {"order": "spins opposed in none of the U3–U3 pairs at 3.87 Å, half of the U1–U3 pairs at 4.03 Å, all of the U1–U1 pairs at 4.08 Å, none of the U1–U2 pairs at 4.09 Å, all of the U2–U2 pairs at 5.77 Å and all of the U3–U3 pairs at 5.93 Å", "energy_meV_per_magnetic_atom": -36}, {"order": "the ground state's order (spins opposed in all of the U3–U3 pairs at 3.87 Å, half of the U1–U3 pairs at 4.03 Å, none of the U1–U1 pairs at 4.08 Å, all of the U1–U2 pairs at 4.09 Å, all of the U2–U2 pairs at 5.77 Å and all of the U3–U3 pairs at 5.93 Å)", "energy_meV_per_magnetic_atom": -32}, {"order": "parallel spins", "energy_meV_per_magnetic_atom": 0}]}, "structure": {"cell": {"a": 3.954, "b": 5.742, "c": 8.303}, "sites": [["U", "1a", 0, 0, 0], ["U", "1c", 0, 0, 0.5], ["U", "2t", 0.5, 0.5, 0.2387], ["P", "1e", 0, 0.5, 0], ["P", "2s", 0.5, 0, 0.251], ["Se", "1g", 0, 0.5, 0.5]], "relaxed_in": "r²SCAN", "starting_structure": "a calculated one from the Alexandria database"}, "ground_state": {"method": "r²SCAN", "program": "dft", "energy_above_hull_meV_per_atom": 16}, "notes_on_the_results": {"notes": ["By their coarse meshes of k-points, the list's energies can be several meV off.", "The magnetic order is undecided, since the lowest states are too close to rank with confidence. One of them has a net moment of 10.9 μB per formula unit, and the values are for another. Spins are opposed in 1/3 of the U3–U3 pairs at 3.96 Å and in half of the U1–U3 pairs at 4.01 Å. The spins form alternating (012) layers, 3.4 Å apart. The pairs that Se bridges at over 140° are U–Se–U at 5.74 Å (180°) and 5.87 Å (180°), all opposed.", "This is the lowest state found from 25 collinear starts. The list's distances and energies, per U, are from rougher runs with fewer k-points, on the structure to which parallel spins first relaxed. With the full k-points, this state lies 2.4 meV per U below parallel spins. The order that is lowest in the list ends 52 meV per U above this one. It seems to lack the change of structure that this one has. So that difference may be no coupling of the spins, and the pattern of the opposed spins is in doubt. The list leaves out further states, from −27 up.", "Parallel spins gain 80 meV per U by a distortion that changes the crystal's symmetry, to which an opposed order led, and the comparison allows for that. Much of that gain may come from another filling of the f orbitals, and not from the atoms' moves.", "In its magnetic order, a distortion strains the crystal by up to 2.7% and shifts atoms by up to 0.04 Å, which is averaged out in the structure that is given.", "The list is from before parallel spins gained 80 meV per U, so its differences hold much of that gain, and aren't couplings of the spins.", "Spin–orbit coupling takes the ground state's density of states at the Fermi level from 0.52 to 0.70 per eV per atom. So large a change may come from a sharp peak, and is then unreliable."]}}